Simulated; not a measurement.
{"formula": "YScO2S", "space_group": "P4mm", "property": "surface energy and band edges", "of": {"face": "(1 1 1)", "terminations": ["Sc, with 2 O at 0.92 Å beneath it as cut", "Y, with S at 0.57 Å beneath it as cut"]}, "method": {"name": "r²SCAN on a slab", "program": "dft"}, "notes": ["The cut breaks 5.8 Sc–O (2.05 Å), 5.8 Y–O (2.29 Å) and 5.8 Y–S (3.02 Å) bonds per nm², for the two new faces together.", "The slab's two sides differ, so its energy and stress are their means, and any pair of numbers is in the order of the terminations.", "The slab is bare and stoichiometric. A learned potential (PET-OMat) chose its cut.", "The remaining notes are on the crystal's structure and ground state.", "The gap in r²SCAN is typically 20 to 30% too narrow, by our tests."], "caution": "Some of these results are doubtful; see the notes after them.", "structure": {"cell": {"a": 3.82, "c": 5.832}, "sites": [["Y", "1a", 0, 0, 0], ["Sc", "1b", 0.5, 0.5, 0.3408], ["O", "2c", 0.5, 0, 0.2156], ["S", "1b", 0.5, 0.5, 0.7695]], "relaxed_in": "r²SCAN", "starting_structure": "a calculated one from the Open Quantum Materials Database", "slab": {"atoms": 45, "thickness_A": 22.1, "surface_cell": {"a": 5.4, "b": 6.97, "gamma": 67.2}}}, "values": {"mean_surface_energy_J_per_m2": null, "ionisation_energy_eV": null, "electron_affinity_eV": null}, "ground_state": {"method": "r²SCAN", "program": "dft", "energy_above_hull_meV_per_atom": 38, "magnetic_order": "none"}, "notes_on_the_results": {"notes": ["As cut, the slab has an electric field inside, from a polar cut or from charge that passes between its sides, and it wasn't relaxed. Another termination of this face needn't have one. Such a field tilts a slab's levels, and makes its energy depend on its thickness. So its figures are unreliable, and none is given as a value."], "on_the_method": {"known_error": "None applies, since it gives no value."}}, "run_times": {"this_property": ["The learned potential PET-OMat, first guess at the structure, which DFT may not use (5 atoms): 10 s on 4 vCPUs (AMD EPYC).", "The learned potential PET-OMat, screening and relaxations of candidate slabs, 5 runs (at most 128 atoms): from 48 s (1 face) to 2.9 min (12 faces) on 16 vCPUs (AMD EPYC), summing to 6.4 min.", "r²SCAN single point, 15 runs: from 17 s (40 atoms, 18 k-points, cell with vacuum) to 3.3 min (70 atoms, 64 k-points, cell with vacuum) on 16 vCPUs, summing to 14 min.", "r²SCAN single point, 16 runs: from 7 s (5 atoms, 198 k-points) to 1.8 min (5 atoms, 2,700 k-points) on 4 vCPUs, summing to 9.8 min.", "r²SCAN relaxation in a fixed cell, 4 runs (10 k-points, cell with vacuum): from 21 s (40 atoms, 5 steps) to 48 s (60 atoms, 7 steps) on 16 vCPUs, summing to 2.4 min.", "r²SCAN single point with band energies, 2 runs (60 atoms, 12 k-points, bands at 21 k-points, cell with vacuum): 56 to 78 s each on 16 vCPUs (AMD EPYC).", "r²SCAN single point with band energies, 2 runs (5 atoms, bands at 1 k-point): 4 s (108 k-points) and 7 s (64 k-points) on 4 vCPUs.", "HSE06 single point with band energies (5 atoms, 64 k-points, bands at 1 k-point): 9 s on 16 vCPUs (AMD EPYC).", "HSE06 single point, 2 runs (40 atoms, 8 k-points, cell with vacuum): 86 s to 2.4 min each on 16 vCPUs.", "Together these used 8.4 vCPU-hours.", "These runs were for 8 cuts of its faces together."]}}